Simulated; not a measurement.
{"title": "OH• breaking the Si–Si back bond of (*Si)₃Si(OH), on Si(111), with one H on each top Si atom", "sort": "a radical's attack on a back bond", "process": "chemical etching, by neutral molecules or atoms in a vacuum, with no ions, light or solvent", "equation": "(*Si)₃Si(OH) + OH(g) → Si46–O74–Si45, with the radical bridging the two atoms whose bond has parted", "notation": "A star marks an atom that is bound to the rest of the solid, a dot a dangling bond, and (g) one molecule or atom in the gas.", "surface": "Si(111), with one H on each top Si atom. On the reacting Si atom, OH took the place of H.", "molecules": ["OH, hydroxyl radical"], "series": [{"series": "A radical breaks one of a surface atom's bonds (the etchant: OH; the atom's end groups: (OH); the atom's bonds to the solid: 3; the atom that the radical attacks: the reacting one; the kind of bond: one to the solid)", "what_changes": "the surface and its site, and where an atom has unlike bonds the one that breaks", "here": "Si(111), with one H on each top Si atom; site 1; (*Si)₃Si(OH); bond to *Si (a back bond)"}, {"series": "A radical breaks one of a surface atom's bonds (the etchant: OH; the surface: Si(111), with one H on each top Si atom; the site: 1; the atom's end groups at first: (OH); the atom that the radical attacks: the reacting one; the kind of bond: one to the solid; the earlier steps' gas: H₂O)", "what_changes": "the number of earlier steps on that atom", "here": "0, (*Si)₃Si(OH), bond to *Si (a back bond)"}], "method": {"slab": "The slab was cut from the bulk crystal, with 3 bilayers and an H-capped back. The lowest bilayer and its H are held. For this record DFT relaxed all but the 27 held atoms of the slab's 73 (Si₅₄H₁₈O), in a periodic cell of 11.53 by 11.53 Å at 120° (1.15 nm²) that is 25 Å high.", "dft": "Plane-wave PAW DFT, with a cutoff of 540 eV (around which the plane waves fade out), a 2×2 mesh of k-points shifted from Γ by 0.5 and 0.5 of a step, Gaussian smearing of 0.01 eV and a dipole correction. Each gas is one molecule in a box, at the same cutoff. Structures were converged on r²SCAN+rVV10's own forces, to 0.03 eV/Å unless a doubt says otherwise, by our optimiser, in which a learned potential only chooses the next point. Each energy is then a single point with a search for lower electronic states, magnetic ones included. The values in HSE06-D3(BJ), rev-vdW-DF2 and RPBE are such single points on r²SCAN+rVV10's structures, and not those methods' own minima or saddles. RPBE has no dispersion term, so can put a state that dispersion binds, as it does a large adsorbed molecule, far too high.", "search": "Paths were searched with the potential PET-MAD (PET-MAD-S 1.6, learned from r²SCAN without spin), with D3(BJ) added. From 3 choices of reacting atoms it relaxed 134 poses with the bonds half made, tried to climb from 26 of them to saddles, and drove the bonds from 26 other starts, and found 8 paths, repeats included. 2 of the lowest paths were then tried in DFT. A path, or another reaction altogether, may exist. Beside those counts, a second search from 40 new starts, with another learned potential, offered DFT one further path. Paths that begin after some other reaction were refused. That was so for 1 of the first search's tries, so another reaction may come first. Products with no other broken bond were also sought from every side of the bond. In a further try DFT led the etchant to the bond along 5 open lines, which PET-MAD had helped to choose. On a line, one of the etchant's atoms was held near points 0.2 Å apart while the rest relaxed roughly, and was then let go. Saddles were sought freely from the humps of any line that ended as asked. Of 5 starts, none gave the step's new bonds with no other change, and 5 took the etchant to another atom or bond.", "zero_point_terms": "They are harmonic, from the vibrations of 13 atoms at and around the reacting bonds, with all the others held.", "warnings": "The optimiser's points go through the program's interface for dynamics, which can warn of a trajectory's energy whenever the search jumps to an unrelated structure. A real change of electronic state at a given structure shows against its single point, and is then listed as a doubt."}, "known_errors": ["For five abstractions of H from silanes and germane by H or Br atoms in the gas, whose measured activation energies are 0.03 to 0.22 eV, r²SCAN+rVV10 and HSE06-D3(BJ) gave no barrier, and CCSD(T) on r²SCAN+rVV10's paths was 67% too low, so all missed our mark. The highest step of one atom's removal didn't predict the measured activation energies of eight whole etches of Si and SiO₂, and missed our mark. Three of those, all by halogens or their atoms, had a stage for which no path to a stable product was found, and the other five were off by 0.8 eV on average (about 80%).", "In a random 44 steps with a whole barrier, a harder search from another seed moved that by a mean 0.04 eV (3%), and lowered no highest saddle by over 0.05 eV, but in two it found only a barrier 0.3 or 0.5 eV (5 or 48%) higher. Of eight with a partial or stray path, it lowered one by 1.05 eV (75% of those barriers' mean). Of 11 with no barrier, it gave a saddle in one. ", "Energies are electronic ones, extrapolated to no smearing, with no zero-point, thermal or entropy terms and no spin–orbit coupling. They hold for this slab and coverage, and the slab's size wasn't varied for this case.", "So the lack of a path doesn't show that this step is hard."], "doubts": ["Semilocal DFT spreads an unpaired electron too widely, which usually lowers a radical's barriers, and can remove them.", "Some of these results are doubtful; see the notes after them."], "reacting_bonds": {"mechanism_searched": "The radical binds to the reacting Si atom, and the bond parts. An attack on the bond's other atom is another step.", "where_the_product's_search_began": "directly", "bonds_to_form": ["Si46–O74"], "bonds_to_break": ["Si46–Si45"]}, "outcome": "No path for this step was found, so the barrier is unknown. The search ended thus: “The path has a hump, beyond which no minimum was found.” The product is the lowest that a separate search with the potential found, relaxed by DFT. That was the first search's, and a lower one was then found.", "values": [{"quantity": "barrier", "definition": "No path was found.", "eV": null}, {"quantity": "reaction energy", "definition": "The energy of the surface after the step less that of the reactants apart. It's negative where the step releases energy.", "eV": {"r²SCAN+rVV10": -2.0, "HSE06-D3(BJ)": -1.84, "rev-vdW-DF2": -2.11, "RPBE": -1.34}, "agreement": "The slab's 3 methods with dispersion agree on the sign, and span 0.27 eV, or 13% of r²SCAN+rVV10's value. RPBE, without dispersion, has the same sign as r²SCAN+rVV10.", "zero_point_term_to_add_eV": {"r²SCAN+rVV10": 0.16}}, {"quantity": "reaction energy to the lowest product found", "definition": "The step's energy, to the lowest product found, which DFT had met while it tried other paths or forms, at this or a like site, and relaxed again here. No path to that product is given. This case's series take this value. Its route or site: directly. In it Si45 is bonded to Si30, Si48 and Si54; Si46 is bonded to O74, O72, Si37 and Si43; O74 is bonded to H75 and Si46. Unlike in the equation, its radical doesn't bridge the parted bond.", "eV": {"r²SCAN+rVV10": -2.34, "HSE06-D3(BJ)": -2.22, "rev-vdW-DF2": -2.44, "RPBE": -1.84}, "agreement": "The slab's 3 methods with dispersion agree on the sign, and span 0.22 eV, or 9% of r²SCAN+rVV10's value. RPBE, without dispersion, has the same sign as r²SCAN+rVV10."}], "states": {"about": "All of these are r²SCAN+rVV10's, unless a key names another method. An atom's number is its place in the cell, and a bonded neighbour is any atom within about 1.3 times the sum of the covalent radii, which at a saddle can be a mere contact. Energies count from the surface before the step, with any arriving gas far away. Stiff vibrations are the harmonic ones above 1300 cm⁻¹, of the atoms around the reacting bonds alone. Bader's charges are left out where their basins were doubtful, and on a slab with covalent bonds between like atoms, where their signs can mislead. Löwdin's are on another scale, and are too positive by the electrons that their orbitals miss, as their mean shows. Atoms' moments are Hirshfeld's. A slab's gap and edges are those of the whole thin slab at its k-points, surface states and underside included, so they aren't the material's own. Those points omit Γ, so they can overstate even the slab's gap, and serve only to compare states. Where a molecule has no bound empty level, its LUMO is a state of its box. The dipole is the whole cell's, and is positive where its positive end is on top.", "in_order": [{"state": "the surface before the step", "is": "a minimum", "lengths_Å": {"Si46–Si45": 2.34}, "stiff_vibrations_per_cm": [2151, 2153, 3839], "bonded_neighbours_Å": {"Si45": "Si46 2.34, Si54 2.35, Si48 2.35, Si30 2.35", "Si46": "O72 1.66, Si45 2.34, Si37 2.35, Si43 2.35"}, "loewdin_charges_e": {"Si45": 0.0, "Si46": 0.64, "mean of all atoms": 0.04}, "gap_eV": {"r²SCAN+rVV10": 1.41, "HSE06-D3(BJ)": 1.84}, "band_edges_from_the_vacuum_eV": {"r²SCAN+rVV10": {"highest_filled": -4.97, "lowest_empty": -3.56}, "HSE06-D3(BJ)": {"highest_filled": -5.22, "lowest_empty": -3.38}}, "dipole_e_Å": 0.04}, {"state": "the arriving gas", "is": "a molecule of HO", "stiff_vibrations_per_cm": [3717], "bonded_neighbours_Å": {"O74": "H75 0.97"}, "loewdin_charges_e": {"O74": -0.36, "mean of all atoms": 0.04}, "moments_muB": {"molecule": 1.0, "O74": 0.96}, "homo_lumo_gap_eV": {"r²SCAN+rVV10": 2.34, "HSE06-D3(BJ)": 4.1}}, {"state": "the surface after the step", "is": "a minimum", "energy_eV": -2.0, "lengths_Å": {"Si46–O74": 1.75, "Si46–Si45": 3.24}, "stiff_vibrations_per_cm": [2092, 2126, 3668, 3817], "bonded_neighbours_Å": {"Si45": "O74 1.84, Si54 2.31, Si48 2.32, Si30 2.36", "Si46": "O72 1.65, O74 1.75, Si37 2.30, Si43 2.31", "O74": "H75 0.97, Si46 1.75, Si45 1.84"}, "loewdin_charges_e": {"Si45": 0.43, "Si46": 1.0, "O74": -0.65, "mean of all atoms": 0.04}, "gap_eV": {"r²SCAN+rVV10": 0.0, "HSE06-D3(BJ)": 0.0}, "dipole_e_Å": 0.35, "other_bonds_since_the_reactants": "Si45–O74 formed"}]}, "structures": {"about": "Positions in Å of the reacting groups and the atoms that hold them, with the vacuum along +z. The minima and saddles are r²SCAN+rVV10's. The slab is periodic in its plane, so two bonded atoms may be printed a cell apart.", "the surface before the step": "Si30 3.84 2.22 11.42; Si37 5.76 5.54 13.76; Si43 1.93 5.54 13.76; Si45 3.84 2.21 13.77; Si46 3.85 4.43 14.55; Si48 5.77 1.11 14.54; Si54 1.92 1.11 14.54; O72 3.85 4.32 16.21", "the surface after the step": "Si30 3.85 2.27 11.43; Si37 5.85 5.56 13.68; Si43 1.88 5.55 13.71; Si45 3.86 1.90 13.76; Si46 3.88 4.99 14.73; Si48 5.85 0.96 14.49; Si54 1.87 0.97 14.51; O72 3.93 5.34 16.34; O74 3.85 3.26 14.99; H75 4.24 3.00 15.84"}, "notes_on_the_results": {"doubts": ["The program warned of the electronic state or energy of the lowest product (changed spin).", "The program warned of the lowest product in RPBE (changed spin).", "One of the potential's lowest adsorbed complexes reacted as DFT relaxed it, by this step or another, so there may be a way with no barrier.", "In the surface after the step the total moment doesn't fit the number of electrons, since levels are partly filled over the k-points. That is no true spin state of one reacting site."]}, "run_times": ["relaxations with the learned potential PET-MAD and D3(BJ) (73 atoms): 78 s on 8 vCPUs (AMD EPYC).", "r²SCAN+rVV10 relaxation, with the learned potential PET-MAD choosing the steps, 7 runs (73 to 75 atoms): 27 to 1,327 s each on 16 vCPUs (AMD EPYC, AMD EPYC 9755, Intel Xeon).", "r²SCAN+rVV10 single point, with a search for lower electronic states, 7 runs (73 to 75 atoms): 36 to 721 s each on 16 vCPUs (AMD EPYC, AMD EPYC 9755, Intel Xeon, Intel Xeon 6975P-C, Intel Xeon Platinum 8124M).", "search for the step's paths with the learned potential PET-MAD and D3(BJ), 2 runs (75 atoms): 854 to 4,723 s each on 16 vCPUs (AMD EPYC).", "starts for a second search with the learned potential PET-MAD and D3(BJ), 2 runs (75 atoms): 166 to 233 s each on 8 vCPUs (AMD EPYC, Intel Xeon).", "searches for saddles and their ends with a learned potential, and not DFT, 2 runs (75 atoms): 64 to 116 s each on one shared H100.", "single points on a second search's paths with the learned potential PET-MAD and D3(BJ) (75 atoms): 82 s on 4 vCPUs (Intel Xeon).", "r²SCAN+rVV10 relaxation of a molecule in the DFT code, with the learned potential PET-MAD choosing the steps (2 atoms): 37 s on 8 vCPUs (AMD EPYC).", "r²SCAN+rVV10 single point of a molecule in the DFT code, with a search for lower electronic states (2 atoms): 32 s on 8 vCPUs (Intel Xeon).", "r²SCAN+rVV10 search for saddles and their ends in the DFT code, with the learned potential PET-MAD choosing the steps, 2 runs (75 atoms): 3,371 to 6,121 s each on 16 vCPUs (AMD EPYC, Intel Xeon).", "search for the lowest product with the learned potential PET-MAD and D3(BJ), 2 runs (75 atoms): 148 to 203 s each on 16 vCPUs (AMD EPYC, Intel Xeon).", "rev-vdW-DF2 single point of a molecule in the DFT code, with a search for lower electronic states (2 atoms): 16 s on 8 vCPUs (AMD EPYC).", "RPBE single point of a molecule in the DFT code, with a search for lower electronic states (2 atoms): 13 s on 8 vCPUs (Intel Xeon).", "HSE06-D3(BJ) single point of a molecule in the DFT code, with a search for lower electronic states (2 atoms): 14 s on 8 vCPUs (Intel Xeon).", "rev-vdW-DF2 single point, with a search for lower electronic states, 4 runs (73 to 75 atoms): 55 to 278 s each on 16 vCPUs (AMD EPYC 9755, Intel Xeon).", "RPBE single point, with a search for lower electronic states, 4 runs (73 to 75 atoms): 39 to 114 s each on 16 vCPUs (AMD EPYC 9755, Intel Xeon, Intel Xeon 6975P-C).", "HSE06-D3(BJ) single point, with a search for lower electronic states, 4 runs (73 to 75 atoms): 15 to 17 s each on one H100.", "r²SCAN+rVV10 force constants by finite differences in the DFT code, 4 runs (73 to 75 atoms): 593 to 1,279 s each on 16 vCPUs (AMD EPYC, Intel Xeon).", "r²SCAN+rVV10 force constants by finite differences in the DFT code (2 atoms): 70 s on 8 vCPUs (AMD EPYC).", "search for open lines to the bond with the learned potential PET-MAD and D3(BJ) (75 atoms): 666 s on 16 vCPUs (AMD EPYC).", "r²SCAN+rVV10 search for a direct attack in the DFT code, with the learned potential PET-MAD choosing the steps, 5 runs (75 atoms): 1,151 to 2,993 s each on 16 vCPUs (Intel Xeon).", "search for an intact product with the learned potential PET-MAD and D3(BJ) (75 atoms): 356 s on 16 vCPUs (AMD EPYC)."]}